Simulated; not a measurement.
{"material": "amorphous SiO₂/largely crystalline HfO₂ with an oxide layer of 50% Sm and 50% Ti", "family": "dipole layers between amorphous silica and largely crystalline hafnia", "design": {"dopant": "Ti", "codopant": "Sm", "share": 50}, "added_cations_1e14_per_cm2": {"Sm": 3.63, "Ti": 3.63}, "method": "Learned potentials made this structure. NEP89 quenched the two films, and PET-MAD relaxed them, and then, with every mass set to 25 u, melted the middle of the stack at 5000 K, held it at 3200 K for 4.5 ps, cooled it to 1400 K in 9 ps and then to 100 K, and relaxed it. r²SCAN in our DFT code at 500 eV (PAW, Γ point, dipole correction) then relaxed it for up to 12 steps, towards 0.12 eV/Å. Atoms tagged 0 stayed where the potentials put them, and those tagged 2 moved as one body. The undoped stacks' and crystalline oxides' values were calculated beforehand in our DFT code, with the same PAW files. A threshold shift is the vacuum step of a blank, which is the same stack with a layer of HfO₂, less this stack's. The learned potential is poor for open 4f shells, so it melted Y in place of Sm, and only the DFT relaxation tells the two apart. There Sm is trivalent, with its 4f electrons held in the core, so their levels are left out of the gap.", "check_against_measurements": "This method missed its check: for six elements, differences between mean shifts were 0.32 V off, where 0.25 was allowed and predicting no change gives 0.44. That supports a large change's direction, and not its size. The other quantities are unchecked. No measured shift was compared for Sm. Measured with Ti alone, in other stacks: about +0.25 V for 1 nm of its oxide (Maeng et al., Applied Physics Letters 96, 082905, 2010).", "limits": "There is no silicon channel, gate metal or fixed charge, and the layer was put at the interface by hand. The potentials have no explicit long-range electrostatics. PET-MAD's energies favour large dipoles more than r²SCAN's do, so it probably exaggerates differences between layers. The slab's free faces can set its gap. The melt's height is fixed by an assumed volume for each oxide, which the added thickness mostly repeats.", "note": "This is one small glass. Its step scatters from glass to glass by 0.6 to 1.2 V, depending on the layer, so only the mean of many is a prediction. A state's shares are as our DFT code divides it among the atoms, and another division would give other shares.", "caution": "Some of these results are doubtful; see the notes after them.", "zero_of_the_shifts": "The blank only adds HfO₂ to HfO₂, which should shift nothing, yet its vacuum step lies 0.26 ± 0.05 V from that of the stack with no layer, for an unknown cause. So the zero of these shifts is unsure by about that much, and those from the blank were mostly more negative than the measured ones. This layer's mean shift is negative from the blank and positive from the stack with no layer, so the calculation doesn't show which way it moves a threshold.", "threshold_shift_of_all_cells_V": {"mean": -0.202, "standard_error": 0.065, "cells": 126, "mean_from_the_stack_with_no_layer": 0.062}, "r2SCAN": {"vacuum_step_hafnia_less_silica_eV": -0.504, "slab_gap_eV": 3.334, "highest_filled_state_shares": {"Si": 0.0, "O": 0.93, "Hf": 0.04, "Ti": 0.01, "Sm": 0.02}, "lowest_empty_state_shares": {"Si": 0.0, "O": 0.21, "Hf": 0.05, "Ti": 0.74, "Sm": 0.0}, "threshold_shift_V": -0.901, "largest_force_left_eV_per_angstrom": 0.822, "dopants": {"Sm": {"effective_coordination_number": 5.51, "oxygen_bond_angstrom": 2.331, "share_of_its_oxygens_on_Si": 0.19, "share_of_its_oxygens_on_Hf": 0.67}, "Ti": {"effective_coordination_number": 4.37, "oxygen_bond_angstrom": 1.872, "share_of_its_oxygens_on_Si": 0.12, "share_of_its_oxygens_on_Hf": 0.65}}, "Si_O_Si_bridges": 46, "oxygens_on_one_Si": 4, "O_O_bonds": 0}, "structure_from_the_learned_potentials": {"cell_angstrom": [10.5, 10.5, 29.0], "elements": "Si O Si O O Si Si O Si O O O O Si O Si O O O O Si O Si O O Si Si Si O O O O Si O O Si O O O Si O O O Si O Si O O O O O O O Si Si O O O O O O O Si Si Si O Si O O Si O O O Hf O O O Hf Hf O Hf O O O O O O O O O O Hf O O O Hf O O O Hf O O O O O Hf O O O Hf O Hf O Hf Hf O Hf O O O O O Hf Hf O Hf Hf O O O Hf O Hf Hf O O Hf O O O Hf O Hf Hf O O Ti Ti Sm O O Sm Ti O O O Sm O O O Sm O O O O Ti", "tags": "0000110001101111111110100001111010101101010011010100110011100000000011001221112122121221222111111121221122212212212212111222111122122112212221111111111111111111111111", "positions_angstrom": [[4.75, 7.036, 8.635], [2.42, 5.132, 5.889], [0.911, 1.338, 6.154], [9.968, 1.146, 5.385], [8.473, 0.647, 11.999], [7.388, 5.683, 9.308], [4.015, 5.354, 6.267], [6.361, 6.863, 8.845], [9.177, 10.267, 5.818], [10.107, 8.122, 9.681], [5.852, 0.434, 11.795], [8.077, 5.046, 7.988], [2.282, 3.653, 12.631], [4.4, 0.596, 10.997], [6.526, 4.649, 10.22], [0.694, 8.545, 12.493], [3.143, 4.282, 10.2], [10.019, 7.46, 12.186], [4.563, 0.716, 9.403], [2.126, 8.798, 9.4], [1.739, 4.67, 9.449], [4.184, 5.686, 7.876], [3.021, 8.39, 10.686], [8.884, 2.545, 8.1], [4.571, 6.675, 5.478], [6.017, 2.934, 6.242], [1.333, 4.062, 6.482], [7.176, 1.332, 11.344], [2.034, 7.866, 11.836], [8.234, 3.772, 15.285], [3.759, 9.677, 11.367], [9.097, 10.41, 7.458], [0.64, 3.69, 12.167], [2.568, 8.235, 5.498], [3.682, 1.926, 11.477], [8.727, 3.839, 7.126], [0.413, 10.024, 11.873], [7.069, 1.278, 9.725], [7.56, 3.459, 6.037], [9.055, 7.603, 10.851], [10.188, 4.301, 6.489], [7.044, 2.798, 11.943], [1.618, 2.688, 5.648], [0.97, 7.788, 8.85], [1.471, 6.246, 9.102], [10.016, 0.785, 11.465], [4.386, 8.223, 7.574], [0.052, 4.431, 13.44], [6.209, 0.022, 7.494], [9.872, 0.804, 9.872], [0.701, 8.116, 7.316], [10.209, 9.089, 5.297], [0.643, 4.242, 10.605], [3.532, 3.545, 11.585], [6.171, 10.5, 5.864], [0.667, 1.459, 7.754], [7.784, 8.458, 11.295], [4.857, 4.196, 12.201], [4.143, 7.359, 10.115], [5.818, 1.536, 5.402], [7.659, 10.104, 5.288], [1.819, 3.884, 8.004], [4.148, 8.184, 5.952], [5.887, 1.155, 8.603], [1.2, 8.951, 6.012], [4.926, 4.071, 5.849], [9.696, 1.158, 8.344], [5.078, 9.391, 5.362], [8.582, 6.172, 10.26], [6.442, 4.304, 11.808], [1.77, 10.483, 6.024], [5.759, 2.565, 7.812], [3.889, 6.421, 18.567], [4.418, 2.528, 23.288], [0.418, 9.531, 21.7], [6.915, 4.239, 20.127], [9.609, 2.996, 17.806], [5.728, 9.664, 19.395], [7.084, 7.778, 22.185], [1.118, 2.07, 14.915], [4.421, 6.026, 23.287], [3.275, 0.778, 23.71], [8.63, 6.607, 15.077], [5.717, 7.776, 23.657], [9.253, 5.896, 18.027], [0.42, 6.03, 21.699], [5.668, 9.53, 21.701], [0.799, 8.712, 14.069], [0.465, 4.278, 23.654], [8.194, 2.528, 21.896], [8.196, 6.028, 21.894], [2.802, 0.619, 18.473], [6.668, 7.77, 20.015], [6.219, 0.348, 17.657], [1.416, 6.069, 18.022], [5.448, 5.788, 19.543], [9.487, 0.896, 16.241], [1.533, 0.768, 20.128], [8.524, 4.278, 23.707], [0.196, 6.025, 19.583], [5.666, 2.529, 21.701], [3.276, 7.779, 23.709], [9.583, 0.937, 19.47], [1.497, 7.856, 19.919], [0.415, 2.527, 21.697], [9.67, 2.527, 23.284], [3.274, 4.278, 23.712], [1.232, 9.801, 18.077], [5.716, 4.277, 23.657], [9.672, 9.527, 23.288], [3.388, 3.587, 15.942], [9.669, 6.027, 23.285], [0.468, 0.779, 23.656], [9.944, 2.892, 15.778], [1.833, 4.278, 22.184], [2.946, 9.529, 21.897], [8.284, 0.931, 17.882], [5.668, 6.027, 21.7], [3.238, 0.134, 16.485], [6.252, 8.42, 17.666], [1.56, 4.298, 20.014], [8.526, 0.78, 23.712], [4.42, 9.528, 23.286], [7.083, 0.778, 22.186], [4.536, 3.962, 19.206], [10.441, 9.518, 19.617], [7.966, 7.531, 18.353], [1.816, 2.358, 18.121], [2.943, 2.529, 21.899], [2.947, 6.027, 21.897], [5.818, 2.454, 19.584], [5.716, 0.78, 23.659], [1.833, 0.777, 22.182], [2.455, 7.82, 17.943], [9.438, 7.697, 19.836], [8.195, 9.528, 21.904], [1.835, 7.778, 22.183], [3.884, 9.231, 18.685], [8.526, 7.775, 23.711], [0.467, 7.779, 23.656], [7.082, 4.278, 22.183], [8.783, 9.428, 18.169], [5.08, 9.556, 16.378], [0.361, 2.585, 19.559], [3.9, 7.858, 16.143], [6.97, 0.716, 20.069], [4.201, 6.603, 14.765], [2.102, 3.781, 14.829], [0.385, 6.527, 15.064], [2.548, 5.753, 14.539], [4.411, 1.02, 19.583], [6.234, 8.79, 12.813], [8.249, 4.324, 18.592], [5.747, 5.715, 15.216], [7.2, 5.281, 12.812], [7.194, 2.742, 18.126], [2.777, 4.387, 17.945], [1.141, 8.028, 16.415], [6.854, 5.723, 18.152], [0.144, 2.144, 12.032], [1.048, 10.193, 15.769], [6.008, 9.672, 14.713], [0.79, 4.421, 16.025], [9.504, 4.256, 19.94], [4.679, 7.449, 13.289], [7.475, 5.331, 14.681]]}, "structure_after_r2SCAN": {"cell_angstrom": [10.5, 10.5, 29.0], "elements": "Si O Si O O Si Si O Si O O O O Si O Si O O O O Si O Si O O Si Si Si O O O O Si O O Si O O O Si O O O Si O Si O O O O O O O Si Si O O O O O O O Si Si Si O Si O O Si O O O Hf O O O Hf Hf O Hf O O O O O O O O O O Hf O O O Hf O O O Hf O O O O O Hf O O O Hf O Hf O Hf Hf O Hf O O O O O Hf Hf O Hf Hf O O O Hf O Hf Hf O O Hf O O O Hf O Hf Hf O O Ti Ti Sm O O Sm Ti O O O Sm O O O Sm O O O O Ti", "tags": "0000110001101111111110100001111010101101010011010100110011100000000011001221112122121221222111111121221122212212212212111222111122122112212221111111111111111111111111", "positions_angstrom": [[4.75, 7.036, 8.635], [2.42, 5.132, 5.889], [0.911, 1.338, 6.154], [9.968, 1.146, 5.385], [8.459, 0.641, 11.984], [7.373, 5.668, 9.307], [4.015, 5.354, 6.267], [6.361, 6.863, 8.845], [9.177, 10.267, 5.818], [10.096, 8.134, 9.614], [5.807, 0.479, 11.774], [8.077, 5.046, 7.988], [2.25, 3.65, 12.54], [4.373, 0.596, 10.971], [6.519, 4.679, 10.274], [0.594, 8.427, 12.497], [3.153, 4.306, 10.168], [9.88, 7.444, 12.092], [4.552, 0.692, 9.378], [2.124, 8.821, 9.367], [1.737, 4.681, 9.436], [4.184, 5.686, 7.876], [2.976, 8.383, 10.666], [8.884, 2.545, 8.1], [4.571, 6.675, 5.478], [6.017, 2.934, 6.242], [1.333, 4.062, 6.482], [7.16, 1.34, 11.357], [1.949, 7.838, 11.759], [8.376, 3.777, 15.266], [3.757, 9.651, 11.364], [9.097, 10.41, 7.458], [0.597, 3.664, 12.11], [2.568, 8.235, 5.498], [3.612, 1.912, 11.416], [8.727, 3.839, 7.126], [0.358, 9.962, 11.951], [7.054, 1.307, 9.733], [7.56, 3.459, 6.037], [9.008, 7.626, 10.73], [10.188, 4.301, 6.489], [7.083, 2.812, 11.964], [1.618, 2.688, 5.648], [0.97, 7.788, 8.85], [1.49, 6.257, 9.091], [10.003, 0.728, 11.454], [4.386, 8.223, 7.574], [-0.004, 4.358, 13.402], [6.209, 0.022, 7.494], [9.876, 0.734, 9.856], [0.701, 8.116, 7.316], [10.209, 9.089, 5.297], [0.622, 4.255, 10.563], [3.526, 3.534, 11.532], [6.171, 10.5, 5.864], [0.667, 1.459, 7.754], [7.726, 8.499, 11.04], [4.851, 4.127, 12.198], [4.141, 7.379, 10.113], [5.818, 1.536, 5.402], [7.659, 10.104, 5.288], [1.819, 3.884, 8.004], [4.148, 8.184, 5.952], [5.887, 1.155, 8.603], [1.2, 8.951, 6.012], [4.926, 4.071, 5.849], [9.696, 1.158, 8.344], [5.078, 9.391, 5.362], [8.592, 6.155, 10.217], [6.45, 4.307, 11.863], [1.77, 10.483, 6.024], [5.759, 2.565, 7.812], [4.133, 6.136, 18.351], [4.646, 2.205, 23.007], [0.645, 9.209, 21.418], [7.17, 3.947, 19.842], [9.786, 2.59, 17.565], [6.001, 9.304, 19.13], [7.311, 7.455, 21.904], [1.136, 1.788, 14.576], [4.648, 5.704, 23.006], [3.502, 0.456, 23.428], [8.377, 6.622, 15.61], [5.944, 7.454, 23.376], [9.577, 5.483, 17.61], [0.647, 5.707, 21.418], [5.896, 9.208, 21.42], [0.726, 8.415, 14.06], [0.692, 3.955, 23.373], [8.421, 2.205, 21.615], [8.424, 5.705, 21.613], [3.038, 0.32, 18.284], [6.9, 7.431, 19.676], [6.434, 0.028, 17.39], [1.624, 5.768, 17.677], [5.742, 5.529, 19.266], [9.541, 0.632, 15.951], [1.776, 0.506, 19.888], [8.752, 3.955, 23.426], [0.418, 5.676, 19.285], [5.893, 2.206, 21.42], [3.504, 7.456, 23.428], [9.818, 0.58, 19.227], [1.71, 7.496, 19.681], [0.642, 2.204, 21.415], [9.897, 2.204, 23.003], [3.501, 3.956, 23.431], [1.465, 9.501, 17.925], [5.943, 3.954, 23.376], [9.9, 9.204, 23.006], [3.581, 2.984, 15.567], [9.896, 5.704, 23.003], [0.695, 0.456, 23.375], [9.993, 2.579, 15.52], [2.06, 3.955, 21.902], [3.174, 9.206, 21.616], [8.464, 0.622, 17.68], [5.896, 5.705, 21.419], [3.461, -0.104, 16.286], [6.439, 8.101, 17.346], [1.791, 3.975, 19.708], [8.754, 0.457, 23.43], [4.648, 9.206, 23.005], [7.31, 0.455, 21.905], [4.818, 3.673, 18.927], [10.603, 9.152, 19.357], [8.204, 7.191, 17.751], [2.009, 1.994, 17.842], [3.171, 2.206, 21.617], [3.174, 5.704, 21.616], [6.031, 2.16, 19.33], [5.944, 0.457, 23.377], [2.06, 0.455, 21.901], [2.701, 7.546, 17.767], [9.642, 7.312, 19.38], [8.422, 9.206, 21.622], [2.062, 7.455, 21.902], [4.134, 8.941, 18.459], [8.753, 7.452, 23.43], [0.694, 7.457, 23.374], [7.31, 3.955, 21.902], [8.995, 9.124, 17.848], [5.239, 9.32, 16.151], [0.585, 2.246, 19.292], [4.041, 7.629, 15.962], [7.224, 0.394, 19.77], [4.195, 6.324, 14.67], [2.22, 3.39, 14.649], [0.329, 6.07, 15.575], [2.594, 5.416, 14.722], [4.659, 0.724, 19.343], [6.026, 8.581, 12.487], [8.475, 3.982, 18.291], [5.666, 5.336, 15.233], [7.173, 5.303, 12.892], [7.377, 2.44, 17.844], [3.058, 4.054, 17.606], [1.396, 7.816, 16.306], [7.112, 5.384, 17.828], [0.144, 2.114, 11.934], [1.177, 9.991, 15.595], [6.074, 9.411, 14.434], [0.977, 3.874, 15.988], [9.734, 3.942, 19.648], [4.585, 7.063, 13.115], [7.421, 5.267, 14.813]]}, "notes_on_the_results": {"known_limit": "Where our DFT code holds a lanthanide's 4f shell in the core, it uses pslibrary's PAW files with an added f projector. That projector was set by agreement with VASP, so a repeat in VASP isn't wholly independent. "}, "run_times": ["melt and quench of 2 cells with the learned potential PET-MAD, 64 runs (166 atoms): 2,433 to 7,972 s each on 4 vCPUs (AMD EPYC, Intel Xeon).", "r²SCAN relaxation in our DFT code, 128 runs (166 atoms): 126 to 1,040 s each on 16 vCPUs (AMD EPYC, Intel Xeon).", "HSE06 single point in our DFT code, 4 runs (166 atoms): 474 to 921 s each on 16 vCPUs (AMD EPYC)."]}